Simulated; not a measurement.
{"property": "adsorption energy", "adsorbate": "H", "adsorbate_name": "hydrogen atom", "adsorbate_formula": "H", "surface": "α-cristobalite SiO₂(101) with 4.9 single silanols per nm²", "series": ["Adsorption of single atoms on α-cristobalite SiO₂(101) with 4.9 single silanols per nm², changing the element", "Adsorption of H on hydroxylated crystalline oxides, changing the oxide", "Adsorption of H on hydroxylated SiO₂, changing its form and face", "Adsorption of H on the metals, nitrides and oxides that meet in selective deposition, changing the surface", "Adsorption of H on α-cristobalite SiO₂(101), changing how the surface is ended"], "definition": "The energy of the slab with one adsorbate, less those of the relaxed clean slab and the free adsorbate, so that a negative one means binding. It has no zero-point, thermal or spin–orbit term.", "method": "Plane-wave PAW DFT, with a dipole correction and Gaussian smearing of 0.01 eV, extrapolated to none. r²SCAN+rVV10 relaxed the slabs at a cutoff of 570 eV with the Γ point. rev-vdW-DF2, RPBE-D3, HSE06-D3 and ωB97M-V are self-consistent single points on those structures, at 510 eV (570 for ωB97M-V). D3 is the dftd3 library's, with zero damping for RPBE and Becke–Johnson damping for HSE06. The free adsorbate is in a box, at Γ. The DFT code's cutoffs are the middle of a smooth edge, and its single points have its search for lower electronic states. Its runs with the adsorbate are spin-polarised, with the total moment held.", "slab": "The slab was cut from the bulk crystal, with two sheets of tetrahedra. Its lowest layers are held at the bulk's places, and their cut bonds are capped with H. Its top was annealed with the learned potential PET-MAD-S 1.6, and r²SCAN+rVV10 then chose among several forms. Its cell has 64 O, 32 Si and 16 H, and one adsorbate on one side, which is 0.61 per nm².", "search": "The learned potential PET-MAD with D3 proposed poses from 64 starts and 8 further moves. DFT took a few steps in 11 trials, and went on to relax 4. The search didn't look for reactions with the surface or for sites beneath it, which may lie lower. Starts were put in contact, so a barrier may lie between the gas and a structure here.", "known_errors": "Against 14 measured energies of small molecules on hydroxylated silica, r²SCAN+rVV10 failed our check. It missed them by 0.51 eV on average (95% of their mean), mostly binding too strongly, and changes between like cases by 0.30 eV (326%). The other methods' errors in the energies were 83% in rev-vdW-DF2, 78% in RPBE-D3, 101% in HSE06-D3 and 93% in ωB97M-V. All but one of those cases set a powder against the best site of a small patch of glass, which has deep hollows and strained Si. They leave out additions across a Si–O bond, by a rule made after the first results. On quartz, the one crystal, r²SCAN+rVV10's error was 5%. None of those adsorbates was a radical or a reactive fragment. In 76 adsorptions of molecules on silicon and, less often, its oxide and nitride, mostly weak ones, the mean differences from our values corrected to CCSD(T) were 8% (0.05 eV) for r²SCAN+rVV10, 10% for rev-vdW-DF2, 12% for ωB97M-V, 15% for RPBE-D3 and 17% for HSE06-D3. In 70 random cases, two searches that were at least as thorough as this one differed by over 0.05 eV in five (by up to 1.2 eV, or about 50%), and in a sixth only one of them found a minimum with the molecule whole. So a lower structure is missed in a few per cent or more. In 25 cases, 1.3 to 2 times the area moved the energy by 0.02 eV on average (1%), and 0.19 at most. In 27 cases on nine crystalline faces, a slab half as thick again moved it by 0.01 eV on average (1%) and 0.08 at most, but on rutile TiO₂(110) the thickness moved it by up to 0.3 eV (12%).", "adsorption_energy_eV": {"r²SCAN+rVV10": -0.08, "rev-vdW-DF2": -0.07, "RPBE-D3": -0.04, "HSE06-D3": -0.04, "ωB97M-V": 0.02}, "agreement": "The functionals disagree on the sign, which is negative only in r²SCAN+rVV10, rev-vdW-DF2, RPBE-D3 and HSE06-D3. They span 0.10 eV, or 125% of r²SCAN+rVV10's value.", "the_same_from_half_of_H2_eV": {"r²SCAN+rVV10": 2.25, "rev-vdW-DF2": 2.36, "RPBE-D3": 2.24, "HSE06-D3": 2.22, "ωB97M-V": 2.38}, "in_r²SCAN+rVV10": {"geometry": {"about": "A bond here is a distance within 0.4 Å of the sum of two covalent radii, or 0.3 Å with H.", "binding": "No atom of it is within bonding distance of the surface, and it has no ordinary hydrogen bond.", "pair_that_comes_nearest_to_a_bond_ang": {"adsorbate H to surface Si": 3.29}, "height_of_its_lowest_H_over_the_outermost_O_ang": 0.44, "largest_move_in_the_slab_but_for_H_ang": {"O": 0.01}, "shortest_distance_to_its_periodic_images_ang": 12.86}, "parts_of_the_energy_eV": {"straining_the_slab": 0.0, "joining_the_two_in_those_shapes": -0.08}, "rVV10's_term_within_the_whole_eV": -0.04, "bader_charges_e": {"net_on_the_adsorbate's_atoms": 0.01}, "shift_of_the_vacuum_level_on_adsorption_eV": 0.0, "moments_muB": {"free_adsorbate": 1.0, "clean_slab": 0.0, "slab_with_the_adsorbate": 1.0, "of_which_on_the_adsorbate_by_hirshfeld": 0.89}, "vibrations": {"about": "Harmonic and unscaled. The slab is fixed. Modes against the surface are rough, and those under 100 cm⁻¹ aren't listed.", "adsorbed_per_cm": [201, 166], "change_of_zero_point_energy_on_adsorption_eV": 0.03}, "structure": {"about": "In Å, from the slab's nearest atom, with z along the outward normal.", "cell_ang": [[12.857, 0.0, 0.0], [-2.052, 12.692, 0.0], [0.0, 0.0, 25.0]], "adsorbate": ["H 0.74 1.80 2.20"], "nearest_atoms_of_the_slab": ["O 0.00 0.00 0.00", "O -1.14 3.32 0.44", "O 1.39 3.49 -0.24", "O 2.59 0.14 0.44", "H -2.33 0.74 1.95", "Si 1.32 -0.86 0.35", "O 0.97 -1.59 1.76", "O -2.75 1.59 1.77", "Si -0.08 4.10 -0.50", "Si -2.40 2.32 0.35", "Si 2.94 3.87 -0.01", "O 3.18 4.56 1.45", "O 3.77 2.49 -0.13"]}}, "orbital_levels_from_the_vacuum_eV": {"about": "A thin slab's edges differ from a thick crystal's, and may be those of either face. An empty level within 1.2 eV of the vacuum is left out.", "r²SCAN+rVV10": {"clean_slab_over_the_whole_zone": {"highest_filled": -8.31, "lowest_empty": -1.59}, "free_adsorbate": {"highest_filled": -7.98}, "with_the_adsorbate_on_the_mesh": {"highest_filled": -7.79, "lowest_empty": -2.71, "shares_of_those_on_the_adsorbate": [0.89, 0.79]}}, "HSE06": {"clean_slab_over_the_whole_zone": {"highest_filled": -9.17, "lowest_empty": -1.4}, "free_adsorbate": {"highest_filled": -8.71}, "with_the_adsorbate_on_the_mesh": {"highest_filled": -8.46, "lowest_empty": -1.61, "shares_of_those_on_the_adsorbate": [0.91, 0.27]}}}, "runs_below": "They are those on the slab with its adsorbate, and any that ran out of memory. The references' had like inputs, and are left out with their warnings. The first steps were stopped after six on purpose, which the DFT code can call a failure.", "run_times": ["search for poses with the learned potential PET-MAD-S 1.6.0 and D3 (113 atoms): 1,036 s on 16 vCPUs (AMD EPYC).", "r²SCAN+rVV10 first steps from several poses in the DFT code, 3 runs (113 atoms): 241 to 427 s each on 8 vCPUs (AMD EPYC).", "r²SCAN+rVV10 relaxation, 4 runs (113 atoms): 217 to 405 s each on 8 vCPUs (AMD EPYC).", "r²SCAN+rVV10 forces at displaced structures, for vibrations, in the DFT code (113 atoms): 325 s on 8 vCPUs (AMD EPYC).", "r²SCAN+rVV10 single point, 2 runs (113 atoms): 229 to 265 s each on 8 vCPUs (AMD EPYC, Intel Xeon).", "rev-vdW-DF2 and RPBE single points (113 atoms): 123 s on 8 vCPUs (AMD EPYC).", "HSE06 single point (113 atoms): 15 s on one H200.", "ωB97M-V single point (113 atoms): 27 s on one H200."]}